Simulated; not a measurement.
{"formula": "C14H12CoF2O6", "space_group": "P2_1/c", "property": "band gap and magnetic moments under pressure", "method": {"name": "r²SCAN+rVV10, from cells of slightly less and more volume with the shape and atoms relaxed, at 0 K", "program": "dft", "known_error": "In our tests of r²SCAN on nine mostly stiff crystals without moments, the gap's dE/d ln V was on average 1.0 eV from the measured one and its dE/dP 7 meV per GPa, though a soft crystal's error per GPa can be many times that, and those tests say nothing of a magnet's slopes."}, "notes": ["Its molecules, chains or layers are only weakly bound to one another, so the modulus, and any slope per GPa, is rough.", "The remaining notes are on the crystal's structure and ground state.", "Without a U, the gap in r²SCAN+rVV10 of a compound with moments on an open d shell can be several times too narrow.", "r²SCAN+rVV10 can choose the wrong magnetic order, or give one to a crystal that really has none."], "caution": "Some of these results are doubtful; see the notes after them.", "structure": {"cell": {"a": 14.694, "b": 6.581, "c": 7.099, "beta": 100.21}, "sites": [["Co", "2a", 0, 0, 0], ["H", "4e", 0.0307, 0.1444, 0.401], ["H", "4e", 0.0737, 0.1312, 0.6192], ["H", "4e", 0.2071, 0.1212, 0.9128], ["H", "4e", 0.252, 0.0198, 0.392], ["H", "4e", 0.3717, 0.1694, 0.0774], ["H", "4e", 0.4158, 0.5285, 0.0645], ["C", "4e", 0.1251, 0.7327, 0.2856], ["C", "4e", 0.2208, 0.7022, 0.3894], ["C", "4e", 0.2536, 0.5072, 0.442], ["C", "4e", 0.2789, 0.63, 0.933], ["C", "4e", 0.3441, 0.4793, 0.5339], ["C", "4e", 0.3692, 0.6553, 0.0272], ["C", "4e", 0.3996, 0.6495, 0.5742], ["O", "4e", 0.0662, 0.2216, 0.5081], ["O", "4e", 0.0681, 0.5828, 0.2737], ["O", "4e", 0.1037, 0.5972, 0.7116], ["F", "4e", 0.4874, 0.6241, 0.6666]], "relaxed_in": "r²SCAN+rVV10", "starting_structure": "a measured one from the Crystallography Open Database"}, "values": {"gap_slope_with_pressure_meV_per_GPa": -45.2, "gap_slope_with_log_volume_eV": 0.73, "least_direct_gap_slope_with_log_volume_eV": 0.73, "log_moment_slope_with_log_volume": -0.01, "hydrostatic_bulk_modulus_GPa": 16.2}, "ground_state": {"method": "r²SCAN+rVV10", "program": "dft", "energy_above_hull_meV_per_atom": 206, "band_gap_eV": 1.73, "magnetic_order": "ferromagnetic", "kind_of_order_is_decided_in_this_method": false}, "notes_on_the_results": {"notes": ["With 2% less and more volume (steps of 0.02 in ln V), and the shape and atoms relaxed, in the same magnetic order, the pressure changes by +0.35 and −0.30 GPa, which is a bulk modulus of 16.2 GPa. Each 1% of volume changes a by 0.58%, b by 0.39% and c by 0.17%, and the angles too.", "The r²SCAN+rVV10 gap changes by −15 meV when squeezed and by +14 meV when stretched, so dE/d ln V is 0.73 eV and dE/dP is −45.2 meV per GPa.", "The gap stays direct, so the least direct gap has nearly the same slope.", "The integral of the spin density's size, which is 0.09 μB per atom, changes by +0.01% when squeezed and by −0.01% when stretched, so d ln m/d ln V is −0.01. The net moment doesn't change.", "A slope of under 1 eV in the volume is within the method's error, so even its sign is unsure.", "The remaining notes are on the crystal's structure and ground state.", "The magnetic order is undecided, since the lowest states are too close to rank with confidence."]}, "run_times": {"this_property": ["r²SCAN+rVV10 relaxation in a fixed cell, 9 runs (70 atoms, 60 k-points, spin-polarised): from 75 s (1 step) to 6.8 min (8 steps) on 16 vCPUs (Intel Xeon), summing to 38 min.", "r²SCAN+rVV10 single point with band energies, 3 runs (70 atoms, 60 k-points, bands at 26 k-points, spin-polarised): 87 s to 2.5 min each on 16 vCPUs (Intel Xeon), summing to 5.7 min.", "Together these used 12 vCPU-hours."]}}